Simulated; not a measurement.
{"formula": "ZrPd4Au7", "space_group": "P-1", "property": "Bader charges", "method": {"name": "r²SCAN, with Bader's analysis of the density", "program": "our DFT code", "known_error": "In our tests on over 100 crystals, our DFT code's and VASP's mean charges of an element differed by 0.01 e in the median, and by about 0.3 e at most, in perchlorates, where our DFT code's match a calculation with all the electrons."}, "notes": ["Sites are numbered by element in the order of the structure's list, and are given only where an element's atoms differ by 0.05 e or more.", "A Bader charge is not an oxidation state: in a salt it's usually smaller, and in an alloy it also counts how the atoms share the space.", "Our own script averages the atoms' charges, and gives any maximum of the density on a bond between two like atoms of a non-metal or metalloid to those atoms.", "Electrons between the atoms, as in an electride, count as an atom's unless the density has a maximum there.", "The values leave out spin–orbit coupling."], "values": {"mean_charges_e": {"Zr": 1.9, "Pd": -0.09, "Au": -0.22}, "charges_of_unlike_sites_e": {"Au1": -0.34, "Au2": -0.22, "Au3": -0.17, "Au4": -0.2}, "mean_basin_volumes_Å3": {"Zr": 12.4, "Pd": 16.0, "Au": 17.9}}, "structure": {"cell": {"a": 5.79, "b": 6.376, "c": 6.464, "alpha": 95.61, "beta": 116.51, "gamma": 103.4}, "sites": [["Zr", "1a", 0, 0, 0], ["Pd", "2i", 0.2468, 0.3289, 0.8389], ["Pd", "2i", 0.4898, 0.3225, 0.3289], ["Au", "1d", 0.5, 0, 0], ["Au", "2i", 0.0017, 0.338, 0.335], ["Au", "2i", 0.2456, 0.9984, 0.4968], ["Au", "2i", 0.2597, 0.6628, 0.1695]], "relaxed_in": "r²SCAN", "starting_structure": "a calculated one from the Alexandria database"}, "ground_state": {"method": "r²SCAN", "program": "our DFT code", "energy_above_hull_meV_per_atom": 45, "magnetic_order": "none"}, "run_times": {"this_property": ["Our DFT code, r²SCAN single point with Bader charges (12 atoms, 504 k-points): 51 s on 16 vCPUs (Intel Xeon)."]}}